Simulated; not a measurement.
{"case": "F as an interstitial at the interface of In₀.₂₅Ga₀.₇₅As on GaAs(001)", "method": "The results below are calculated by density functional theory, and not measured. Each follows the name of its functional. The learned potential PET-MAD relaxed 136 starting structures. From its lowest, the roomiest holes, forms found in other regions and displacements of the best, r²SCAN in our DFT code (PAW, 500 eV, Gaussian smearing of 0.1 eV) relaxed 42 to 0.02 eV/Å on a shifted 3×3 k-mesh, and gave the listed sites' values on 7×7. The cell keeps the clean superlattice's size. HSE06, also in our DFT code, ran on the whole cell at r²SCAN's structures. Its value is its difference from r²SCAN on 2×2, added to r²SCAN's. Taking that on 2×2 with another shift instead moves the energies and shifts that are given by up to 0.02 eV. For 4 of HSE06's sites our DFT code warned that a state with a gap or unpaired electrons might lie lower, which wasn't pursued. Band edges are the bulk crystal's in the same functional, placed in the cell by the potential at its atoms. For the lower density, only each region's lowest site, and any undistorted rival of a distorted one, were relaxed again by r²SCAN in a wider cell, with spin where they had it and values on 4×4. The meshes leave a change of under about 0.03 eV between the densities unresolved. A site has spin only where a moment is given. Nothing has spin–orbit coupling.", "check_against_measurements": "Eight partition energies, of B, P and As between Si or Ge and SiGe and of Be and Zn at junctions on GaAs and InP, were compared with values worked out from measured concentrations, after scaling to the measured alloy where that differed. r²SCAN had the preferred side right in all eight and missed them by 0.05 eV (root mean square), and HSE06 by 0.07 eV, against 0.12 eV for guessing no preference. Arsenic was tested only against Ge, and the values on Si are means over two ordered alloys, of which that with 25% Ge gave P no preference. No measurement tested the segregation energies to the interface itself, the shifts, the offsets, any interstitial, any other dopant or host, or any other sort of junction.", "numerical_checks": "In 13 cases at such junctions, r²SCAN single points in VASP came within 0.02 eV of our DFT code's for one segregation energy each and any shift, and a finer k-mesh moved those by up to 0.02 eV. A longer search found no lower site for that energy. In eight more, with Li, Na, Cu, Br, Tl, Pb, Sc and Cd, r²SCAN in VASP came within 0.03 eV.", "limits": "This is one ordered interface at 0 K, with one dopant atom in each cell. It has no steps, dislocations, vacancies, clusters or second phases, which can dominate a real sample, and nothing tests whether so much of the dopant would dissolve.", "interface": "Calculated figures here are r²SCAN's, unless another method is named. The cell is a coherent (001) superlattice of 28 Å of GaAs and 29 Å of In₀.₂₅Ga₀.₇₅As, in the zinc-blende structure, at r²SCAN's lattice constant of GaAs (a = 5.667 Å). The In₀.₂₅Ga₀.₇₅As is compressed by 2.0% in the plane. The In₀.₂₅Ga₀.₇₅As is an ordered stand-in for the random alloy, in which every As has one In and three Ga neighbours. Its cation planes are alternately half In and pure Ga, and the boundary is taken at the plane of Ga before the first with In. The atoms and the period were relaxed in r²SCAN from the ideal lattice's sites. No intermixed or stepped interface was tried, and there are no dislocations.", "definitions": "The segregation energy is that of the cell with F on the lowest site found at the interface, less that with it on the lowest found in one side's interior, both as an interstitial. It is negative where the dopant prefers the interface, which reaches from about 3.5 Å under the boundary to 3.7 Å over it. The boundary is the height at which GaAs, below, meets In₀.₂₅Ga₀.₇₅As. The energies in sites count from that lowest site at the interface. Every cell is neutral and has one dopant, so in an interior too the dopants form a sheet. Its carriers can pass to the other side, 1 to 2 nm away, so that reference isn't a bulk crystal's at a set Fermi level. The shift is the rise that the dopant gives to the bands of In₀.₂₅Ga₀.₇₅As against those of GaAs, from the electrostatic potential at each side's deep atoms, followed along its slope to the boundary. Only one of the cell's two interfaces is doped. An offset is the edge of In₀.₂₅Ga₀.₇₅As less that of GaAs. It wasn't tried in place of As, Ga or In, where it may lie lower.", "dopant_density_in_1e14_per_cm2": 1.56, "segregation_energy_eV": {"from the interior of GaAs": {"r2SCAN": -0.22, "HSE06": -0.19}, "from the interior of In₀.₂₅Ga₀.₇₅As": {"r2SCAN": 0.0, "HSE06": 0.0}}, "band_offset_shift_eV": {"r2SCAN": null, "HSE06": null}, "lowest_site_at_the_interface": {"relaxed_in": "r2SCAN", "place": "the interface", "sort": "as an interstitial", "height_over_the_boundary_A": 4.2, "neighbours": "1 Ga at 2.06 Å and 1 In at 2.40 Å"}, "partition_energy_eV": {"inside In₀.₂₅Ga₀.₇₅As less inside GaAs": {"r2SCAN": -0.22, "HSE06": -0.19}}, "band_offsets_eV": {"r2SCAN": {"clean": {"valence": 0.11, "conduction": -0.23}}, "HSE06": {"clean": {"valence": 0.12, "conduction": -0.24}}}, "at_a_lower_density_in_r2SCAN": {"dopant_density_in_1e14_per_cm2": 0.78, "segregation_energy_eV": {"from the interior of GaAs": -0.18, "from the interior of In₀.₂₅Ga₀.₇₅As": 0.01}, "band_offset_shift_eV": null, "neighbours_at_the_interface": "3 Ga at 2.13 to 2.46 Å and 1 In at 2.39 Å"}, "sites": [{"relaxed_in": "r2SCAN", "place": "the interior of GaAs", "sort": "as an interstitial", "height_over_the_boundary_A": -15.6, "neighbours": "4 Ga at 2.20 to 2.47 Å", "counts_as_the_interface": false, "energy_eV": {"r2SCAN": 0.22, "HSE06": 0.19}}, {"relaxed_in": "r2SCAN", "place": "the interior of GaAs", "sort": "as an interstitial", "height_over_the_boundary_A": -12.8, "neighbours": "4 Ga at 2.18 to 2.47 Å", "counts_as_the_interface": false, "energy_eV": {"r2SCAN": 0.22}}, {"relaxed_in": "r2SCAN", "place": "the interface", "sort": "as an interstitial", "height_over_the_boundary_A": -4.2, "neighbours": "4 Ga at 2.21 to 2.47 Å", "counts_as_the_interface": true, "energy_eV": {"r2SCAN": 0.2}, "band_offset_shift_eV": {"r2SCAN": null}}, {"relaxed_in": "r2SCAN", "place": "the interface", "sort": "as an interstitial", "height_over_the_boundary_A": -1.4, "neighbours": "4 Ga at 2.17 to 2.55 Å", "counts_as_the_interface": true, "energy_eV": {"r2SCAN": 0.16}, "band_offset_shift_eV": {"r2SCAN": null}}, {"relaxed_in": "r2SCAN", "place": "the interface", "sort": "as an interstitial", "height_over_the_boundary_A": 1.7, "neighbours": "1 Ga at 2.09 Å and 1 In at 2.36 Å", "counts_as_the_interface": true, "energy_eV": {"r2SCAN": 0.04, "HSE06": 0.04}, "band_offset_shift_eV": {"r2SCAN": null, "HSE06": null}}, {"relaxed_in": "r2SCAN", "place": "the interface", "sort": "as an interstitial", "height_over_the_boundary_A": 4.2, "neighbours": "1 Ga at 2.06 Å and 1 In at 2.40 Å", "counts_as_the_interface": true, "energy_eV": {"r2SCAN": 0.0, "HSE06": 0.0}, "band_offset_shift_eV": {"r2SCAN": null, "HSE06": null}}, {"relaxed_in": "r2SCAN", "place": "the interior of In₀.₂₅Ga₀.₇₅As", "sort": "as an interstitial", "height_over_the_boundary_A": 13.4, "neighbours": "1 Ga at 2.06 Å and 1 In at 2.39 Å", "counts_as_the_interface": false, "energy_eV": {"r2SCAN": 0.0, "HSE06": 0.0}}], "change_in_an_electrons_potential_energy": {"about": "In r²SCAN, with the dopant on that lowest site: the median over the other atoms in slices of 4 Å, against the deep atoms of GaAs.", "height_over_the_boundary_A": [-26, -22, -18, -14, -10, -6, -2, 1, 6, 10, 14, 18, 22, 26, 29], "eV": [-0.03, -0.03, -0.02, 0.0, 0.02, 0.07, 0.12, 0.22, 0.32, 0.1, 0.04, 0.0, -0.02, -0.03, -0.03]}, "why_null": ["For r²SCAN's shift, HSE06's shift, the lower density's shift and a shift in sites: the doped cell has a partly filled band or bent bands, so that the shift depends on where it's read."], "structures": {"about": "Cartesian positions in Å, both relaxed in r²SCAN. The doped one has the lowest site at the interface, and began from PET-MAD's relaxed structure. Atoms count from 1.", "cell": [[8.0147, 0.0, 0.0], [0.0, 8.0147, 0.0], [0.0, 0.0, 57.7388]], "boundary_z": 27.62, "clean": ["As 4.007 2.028 0.699", "As -0.001 6.035 0.699", "As 4.007 5.987 0.699", "As -0.001 1.980 0.699", "Ga -0.001 0.000 2.137", "Ga 4.007 4.008 2.137", "Ga 4.007 0.000 2.095", "Ga -0.001 4.007 2.095", "As 2.012 0.000 3.533", "As 6.020 4.007 3.533", "As 6.001 0.000 3.533", "As 1.994 4.007 3.533", "Ga 2.003 2.004 4.950", "Ga 6.010 6.011 4.950", "Ga 2.003 6.011 4.950", "Ga 6.011 2.004 4.950", "As 4.007 2.006 6.367", "As 0.000 6.014 6.367", "As 4.007 6.008 6.367", "As 0.000 2.001 6.367", "Ga 0.000 0.000 7.786", "Ga 4.007 4.007 7.786", "Ga 4.007 0.000 7.781", "Ga -0.001 4.007 7.781", "As 2.004 0.000 9.200", "As 6.011 4.007 9.201", "As 6.010 0.000 9.201", "As 2.002 4.007 9.201", "Ga 2.003 2.003 10.618", "Ga 6.010 6.011 10.617", "Ga 2.003 6.011 10.617", "Ga 6.011 2.004 10.618", "As 4.007 2.003 12.034", "As 0.000 6.011 12.034", "As 4.007 6.010 12.034", "As 0.000 2.003 12.034", "Ga 0.000 0.000 13.451", "Ga 4.007 4.007 13.451", "Ga 4.007 -0.001 13.451", "Ga 0.000 4.007 13.451", "As 2.003 -0.001 14.868", "As 6.010 4.007 14.868", "As 6.011 0.000 14.868", "As 2.004 4.007 14.868", "Ga 2.003 2.003 16.285", "Ga 6.011 6.011 16.285", "Ga 2.003 6.010 16.285", "Ga 6.011 2.003 16.285", "As 4.007 2.002 17.702", "As 0.000 6.009 17.702", "As 4.007 6.011 17.702", "As 0.000 2.004 17.702", "Ga 0.000 -0.001 19.116", "Ga 4.007 4.007 19.117", "Ga 4.007 -0.001 19.121", "Ga 0.000 4.006 19.121", "As 2.001 -0.001 20.536", "As 6.008 4.007 20.536", "As 6.013 -0.001 20.536", "As 2.006 4.006 20.536", "Ga 2.003 2.003 21.953", "Ga 6.011 6.010 21.953", "Ga 2.003 6.010 21.952", "Ga 6.010 2.003 21.953", "As 4.007 1.994 23.369", "As -0.001 6.001 23.369", "As 4.007 6.020 23.369", "As -0.001 2.012 23.369", "Ga -0.001 -0.001 24.765", "Ga 4.007 4.007 24.765", "Ga 4.006 0.000 24.808", "Ga -0.001 4.007 24.808", "As 1.979 0.000 26.203", "As 5.986 4.007 26.203", "As 6.034 -0.001 26.203", "As 2.027 4.007 26.203", "Ga 2.003 2.003 27.622", "Ga 6.010 6.011 27.622", "Ga 2.002 6.011 27.622", "Ga 6.010 2.003 27.622", "As 4.006 1.900 29.031", "As -0.001 5.907 29.031", "As 4.006 6.116 29.031", "As -0.001 2.108 29.031", "In -0.002 0.000 30.529", "In 4.005 4.008 30.529", "Ga 4.006 0.001 30.583", "Ga -0.002 4.008 30.583", "As 2.067 0.001 32.084", "As 6.074 4.008 32.084", "As 5.945 0.001 32.084", "As 1.937 4.008 32.084", "Ga 2.002 2.005 33.498", "Ga 6.009 6.012 33.498", "Ga 2.002 6.012 33.497", "Ga 6.009 2.004 33.498", "As 4.006 1.923 34.911", "As -0.002 5.930 34.911", "As 4.005 6.093 34.911", "As -0.002 2.086 34.911", "In -0.001 0.001 36.434", "In 4.006 4.009 36.435", "Ga 4.006 0.001 36.441", "Ga -0.002 4.008 36.442", "As 2.079 0.001 37.966", "As 6.086 4.008 37.966", "As 5.934 0.001 37.965", "As 1.926 4.008 37.966", "Ga 2.003 2.005 39.379", "Ga 6.010 6.012 39.380", "Ga 2.002 6.012 39.379", "Ga 6.010 2.004 39.379", "As 4.006 1.927 40.793", "As -0.001 5.934 40.793", "As 4.006 6.090 40.793", "As -0.001 2.083 40.793", "In 0.000 0.001 42.320", "In 4.008 4.008 42.320", "Ga 4.007 0.001 42.320", "Ga 0.000 4.008 42.320", "As 2.081 0.001 43.848", "As 6.089 4.008 43.848", "As 5.933 0.001 43.847", "As 1.925 4.008 43.847", "Ga 2.003 2.005 45.261", "Ga 6.011 6.012 45.262", "Ga 2.003 6.012 45.261", "Ga 6.010 2.004 45.261", "As 4.007 1.928 46.675", "As 0.000 5.936 46.675", "As 4.007 6.088 46.675", "As 0.000 2.080 46.675", "In 0.000 0.001 48.206", "In 4.008 4.008 48.207", "Ga 4.007 0.001 48.199", "Ga 0.000 4.008 48.199", "As 2.085 0.001 49.730", "As 6.093 4.008 49.730", "As 5.930 0.000 49.729", "As 1.923 4.008 49.730", "Ga 2.004 2.004 51.143", "Ga 6.011 6.012 51.143", "Ga 2.004 6.011 51.143", "Ga 6.011 2.004 51.143", "As 4.007 1.939 52.557", "As 0.000 5.947 52.557", "As 4.007 6.076 52.557", "As 0.000 2.068 52.557", "In 0.000 0.000 54.111", "In 4.007 4.007 54.112", "Ga 4.007 0.000 54.058", "Ga 0.000 4.007 54.058", "As 2.108 0.000 55.610", "As 6.115 4.007 55.610", "As 5.906 0.000 55.609", "As 1.899 4.008 55.610", "Ga 2.003 2.004 57.019", "Ga 6.011 6.011 57.019", "Ga 2.003 6.011 57.019", "Ga 6.010 2.004 57.019"], "doped": ["As 3.951 2.122 0.634", "As -0.056 6.129 0.634", "As 3.951 6.081 0.634", "As -0.056 2.074 0.634", "Ga -0.057 0.094 2.072", "Ga 3.951 4.101 2.072", "Ga 3.951 0.094 2.028", "Ga -0.057 4.101 2.028", "As 1.957 0.093 3.466", "As 5.964 4.100 3.466", "As 5.945 0.093 3.466", "As 1.937 4.100 3.466", "Ga 1.947 2.096 4.882", "Ga 5.954 6.104 4.882", "Ga 1.947 6.104 4.882", "Ga 5.954 2.096 4.882", "As 3.950 2.098 6.298", "As -0.057 6.105 6.298", "As 3.950 6.100 6.298", "As -0.057 2.092 6.298", "Ga -0.057 0.091 7.716", "Ga 3.950 4.099 7.716", "Ga 3.950 0.091 7.711", "Ga -0.057 4.099 7.711", "As 1.947 0.091 9.129", "As 5.955 4.098 9.129", "As 5.952 0.091 9.129", "As 1.945 4.098 9.129", "Ga 1.946 2.094 10.545", "Ga 5.953 6.101 10.545", "Ga 1.945 6.101 10.545", "Ga 5.953 2.094 10.545", "As 3.949 2.093 11.961", "As -0.058 6.101 11.961", "As 3.949 6.100 11.961", "As -0.058 2.093 11.961", "Ga -0.059 0.089 13.377", "Ga 3.949 4.097 13.377", "Ga 3.949 0.089 13.377", "Ga -0.059 4.097 13.377", "As 1.945 0.088 14.793", "As 5.952 4.096 14.793", "As 5.952 0.088 14.793", "As 1.945 4.096 14.793", "Ga 1.945 2.092 16.209", "Ga 5.952 6.099 16.210", "Ga 1.944 6.099 16.210", "Ga 5.951 2.092 16.209", "As 3.948 2.090 17.625", "As -0.060 6.097 17.627", "As 3.948 6.100 17.626", "As -0.059 2.092 17.622", "Ga -0.060 0.089 19.039", "Ga 3.947 4.095 19.041", "Ga 3.947 0.087 19.045", "Ga -0.060 4.092 19.044", "As 1.940 0.088 20.456", "As 5.949 4.092 20.456", "As 5.954 0.088 20.456", "As 1.946 4.092 20.456", "Ga 1.946 2.090 21.878", "Ga 5.956 6.097 21.871", "Ga 1.938 6.097 21.871", "Ga 5.948 2.090 21.878", "As 3.947 2.079 23.295", "As -0.060 6.088 23.288", "As 3.947 6.106 23.271", "As -0.061 2.100 23.286", "Ga -0.061 0.089 24.688", "Ga 3.947 4.105 24.682", "Ga 3.947 0.070 24.726", "Ga -0.061 4.091 24.733", "As 1.923 0.073 26.114", "As 5.923 4.106 26.113", "As 5.971 0.073 26.114", "As 1.970 4.107 26.113", "Ga 1.953 2.089 27.517", "Ga 6.007 6.096 27.573", "Ga 1.887 6.096 27.573", "Ga 5.940 2.089 27.517", "As 3.947 1.986 28.957", "As -0.061 5.917 29.033", "As 3.947 6.215 28.904", "As -0.061 2.177 28.867", "In -0.060 0.116 30.491", "In 3.947 4.130 30.425", "Ga 3.947 0.053 30.507", "Ga -0.060 3.872 30.706", "As 2.042 0.061 32.018", "As 5.937 4.170 32.058", "As 5.853 0.062 32.018", "As 1.958 4.170 32.058", "Ga 1.914 2.108 33.383", "Ga 5.905 6.135 33.471", "Ga 1.991 6.135 33.471", "Ga 5.980 2.108 33.384", "As 3.947 2.000 34.829", "As -0.060 6.038 34.846", "As 3.948 6.201 34.933", "As -0.060 2.201 34.862", "In -0.058 0.112 36.368", "In 3.948 4.058 36.369", "Ga 3.949 0.136 36.406", "Ga -0.059 4.113 36.383", "As 2.013 0.110 37.922", "As 6.026 4.113 37.914", "As 5.885 0.110 37.922", "As 1.871 4.114 37.914", "Ga 1.938 2.113 39.326", "Ga 5.951 6.116 39.321", "Ga 1.948 6.116 39.321", "Ga 5.960 2.113 39.326", "As 3.950 2.031 40.737", "As -0.058 6.034 40.738", "As 3.950 6.196 40.741", "As -0.058 2.190 40.750", "In -0.057 0.100 42.262", "In 3.950 4.112 42.261", "Ga 3.950 0.107 42.263", "Ga -0.057 4.115 42.269", "As 2.024 0.103 43.793", "As 6.030 4.112 43.795", "As 5.876 0.103 43.793", "As 1.871 4.112 43.794", "Ga 1.947 2.107 45.204", "Ga 5.953 6.115 45.205", "Ga 1.948 6.115 45.205", "Ga 5.954 2.107 45.204", "As 3.951 2.029 46.618", "As -0.057 6.037 46.618", "As 3.951 6.190 46.620", "As -0.057 2.182 46.618", "In -0.056 0.102 48.147", "In 3.951 4.108 48.147", "Ga 3.951 0.102 48.142", "Ga -0.056 4.109 48.141", "As 2.028 0.100 49.672", "As 6.036 4.107 49.671", "As 5.874 0.100 49.672", "As 1.866 4.107 49.671", "Ga 1.947 2.103 51.083", "Ga 5.955 6.110 51.083", "Ga 1.947 6.110 51.083", "Ga 5.955 2.103 51.083", "As 3.951 2.037 52.496", "As -0.056 6.045 52.496", "As 3.951 6.173 52.496", "As -0.056 2.166 52.496", "In -0.056 0.098 54.050", "In 3.951 4.105 54.050", "Ga 3.951 0.097 53.995", "Ga -0.056 4.105 53.996", "As 2.052 0.096 55.547", "As 6.059 4.103 55.547", "As 5.850 0.096 55.547", "As 1.843 4.103 55.547", "Ga 1.947 2.099 56.955", "Ga 5.955 6.106 56.955", "Ga 1.947 6.106 56.955", "Ga 5.955 2.099 56.955", "F 7.955 2.128 31.800"]}, "run_times": ["r²SCAN relaxation in our DFT code, 37 runs (160 to 161 atoms): 259 to 977 s each on 16 vCPUs (AMD EPYC).", "search of the dopant's sites with the learned potential PET-MAD (160 atoms): 213 s on 16 vCPUs (Intel Xeon).", "r²SCAN relaxation in our DFT code, 10 runs (161 to 321 atoms): 176 to 1,274 s each on 32 vCPUs (AMD EPYC).", "r²SCAN single point in our DFT code, 15 runs (160 to 161 atoms): 202 to 850 s each on 32 vCPUs (AMD EPYC).", "HSE06 single point in our DFT code, 10 runs (160 to 161 atoms): 201 to 401 s each on 32 vCPUs (AMD EPYC).", "r²SCAN single point in our DFT code, 10 runs (160 to 161 atoms): 81 to 122 s each on 16 vCPUs (AMD EPYC).", "r²SCAN single point in our DFT code, 4 runs (320 to 321 atoms): 460 to 717 s each on 60 vCPUs (AMD EPYC, Intel Xeon).", "r²SCAN band edges of a bulk crystal in our DFT code, 4 runs (2 to 8 atoms): 2 to 16 s each on 16 vCPUs (AMD EPYC).", "HSE06 band edges of a bulk crystal in our DFT code, 2 runs (2 to 8 atoms): 8 to 35 s each on 16 vCPUs (AMD EPYC)."]}